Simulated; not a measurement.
{"formula": "Sr3MgZn2", "space_group": "P4/mmm", "property": "optical response and colour of a metal", "method": {"name": "r²SCAN", "program": "dft", "known_error": "In our tests on 21 metals, its reflectance near 633 nm missed the measured one by 4 percentage points in the median, but by 19 to 28 in copper, TiN and AuAl₂, and in an earlier test by 38 in VN."}, "notes": ["The spectrum is that of independent particles, without local fields or spin–orbit coupling. The free electrons' damping isn't calculated, but taken as 0.1 eV. The transitions between bands are smeared by 0.1 eV, and their lifetimes, which would smooth peaks and dips, are left out.", "A reflectance is a flat surface's at normal incidence, and the colour is that of its mirror reflection in daylight. They and ε are means over polarisations. The film is free-standing and has that mean ε, and the sunlight is AM1.5G. The sphere is far smaller than the wavelength, and a value for a range is a mean over photon energy.", "The lowest plasmon is taken as the first energy at which ε₁ rises through zero with an ε₂ under 2, or under 5 if that zero is sharp. The strongest peak of energy loss can lie far higher. Over 8 eV ε₁ often grazes zero, so the plasmon can be many eV wide, and another zero could have counted. Its energy hasn't been tested against measurement."], "values": {"unscreened_plasma_energy_of_free_electrons_eV": 4.36, "polarisation_of_plasmon_and_onset": "none, as they are those of the mean ε", "lowest_plasmon_eV": 9.18, "interband_onset_eV": null, "reflectance_percent": {"450 nm": 58, "550 nm": 59, "633 nm": 63, "650 nm": 64}, "permittivity_at_633_nm": {"ε1": -7.7, "ε2": 9.9}, "interband_ε2": {"0.5 eV": 74, "0.75 eV": 32, "1 eV": 16, "1.25 eV": 11, "1.5 eV": 12, "2 eV": 9.3, "3 eV": 4.8, "5 eV": 3.3}, "plasmonic_quality_−ε1/ε2_at_633_nm": 0.79, "colour_CIELAB": {"L*": 82, "a*": 0, "b*": 1, "C*": 1}, "sunlight_absorbed_by_an_opaque_piece_percent": 32, "daylight_through_a_10_nm_film_percent": 41, "width_of_hyperbolic_range_eV": 0.0, "absorption_of_a_small_sphere_in_water_um2_per_um3": {"400 to 700 nm": 37, "700 to 1350 nm": 7.5}, "mean_interband_ε2_from_800_to_2500_nm": 24}, "structure": {"cell": {"a": 3.915, "c": 12.399}, "sites": [["Sr", "1a", 0, 0, 0], ["Sr", "2g", 0, 0, 0.3093], ["Mg", "1d", 0.5, 0.5, 0.5], ["Zn", "2h", 0.5, 0.5, 0.159]], "relaxed_in": "r²SCAN", "starting_structure": "a calculated one from the Alexandria database"}, "ground_state": {"method": "r²SCAN", "program": "dft", "energy_above_hull_meV_per_atom": 39, "magnetic_order": "none"}, "notes_on_the_results": {"notes": ["The free electrons' plasma energy is 4.36 eV (4.4 across c and 4.3 along c). With the transitions between bands, the lowest plasmon lies at 9.18 eV, where the mean ε₁ rises through zero and ε₂, with the free electrons' part, is 0.46.", "Up to 8 eV, the mean ε₂ of the transitions between bands has a local peak of 4.0 at 4.6 eV. It is already over 1 at 0.3 eV, the lowest energy that is looked at, so no onset is given. A clear window, in which it stays under 1 just above the plasmon, is looked for only where the plasmon lies under 5 eV.", "Between 0.5 and 5 eV, a small sphere of it in water absorbs with its most prominent peak at 3.52 eV, where its cross-section for each volume is 108 μm² per μm³ and ε is −2.5 + 2.4i for the polarisation that absorbs most. By 5 eV that cross-section has risen further, to 149. The sphere's plasmon needs ε₁ near −3.5 and a small ε₂."]}, "run_times": {"this_property": ["r²SCAN single point with independent-particle optics (6 atoms, 324 k-points, 162-point k-mesh for the optics, 101 bands, k·p interpolation between the k-points): 48 s on 4 vCPUs (AMD EPYC)."]}}